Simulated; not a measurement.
{"formula": "Al6Ge5", "space_group": "R-3c", "property": "point defect", "of": {"defect": "Si on Ge's site", "site": ["Ge", "18e", 0.3498, 0, 0.25]}, "method": {"name": "r²SCAN supercell at one k-point, searched from several starting structures in PBEsol, corrected for its size, and set against HSE06's band edges", "program": "VASP 6.6.1, with our DFT code for the band edges and the permittivity, and pydefect 0.10.1 for the correction", "known_error": "This sort of defect wasn't checked systematically, but donors' levels deeper than 0.1 eV were 0.4 eV from measured ones on average, and anion vacancies' 0.6 eV; formation energies were 0.5 eV off for Schottky and Frenkel pairs, nearly all in halides, and a like calculation of neutral oxygen vacancies was 0.8 eV off."}, "notes": ["An electron that might trap itself beside it wasn't sought. Only the nearest neighbours are listed, so longer bonds may be left out."], "caution": "Some of these results are doubtful; see the notes after them.", "structure": {"cell": {"a": 11.456, "c": 11.665}, "sites": [["Al", "36f", 0.0763, 0.2388, 0.4091], ["Ge", "12c", 0, 0, 0.1435], ["Ge", "18e", 0.3498, 0, 0.25]], "relaxed_in": "r²SCAN", "starting_structure": "a calculated one from the Materials Project"}, "values": {"host_band_gap_eV": 0.83, "stable_charges": [0], "transition_levels": [], "formation_energy_with_fermi_level_at_valence_band_top_eV": {"0": 0.22}, "formation_energy_with_fermi_level_in_mid_gap_eV": 0.22, "growth_for_these_energies": {"favours_the_defect": "most", "chemical_potentials_from_elements_at_0_K_eV": {"Si": 0.0, "Ge": 0.0}, "in_equilibrium_with": ["the phases into which the crystal would decompose, in its place", "elemental Al", "elemental Si"]}}, "ground_state": {"method": "r²SCAN", "program": "our DFT code", "energy_above_hull_meV_per_atom": 47, "magnetic_order": "none"}, "notes_on_the_results": {"notes": ["Charges from +2 to −2 were calculated, in a supercell of 66 atoms whose images lie 11.5 Å apart. There, at one mean-value k-point, away from Γ, VASP relaxed 14 defect structures with PBEsol, and then, with r²SCAN, the best at each charge that the defect held. A relaxation stops, often at its first step in the second functional, once it is predicted to gain under 4 meV more in the first or 8 meV in the second, and that gain is counted. One that runs out of steps may have up to 50 meV left. The size correction (after Kumagai and Oba) uses a static permittivity of 32 to 49 by axis. Of two sites it is on the one that is lowest at a charge of 0, by 0.03 eV in PBEsol. Its other charges were started only there, and on another site its levels may differ.", "Aligned by the mean electrostatic potential, HSE06's valence-band top lies 0.13 eV below r²SCAN's, and its conduction-band bottom 0.03 eV above r²SCAN's, whose gap is 0.67 eV with the supercell's settings. Unless it is said below, a deep level stays put while those edges move, so its depth changes by that edge's shift.", "The defect is neutral at every Fermi level, with no level in the gap.", "At a charge of 0, it has 6 Al at 2.52 to 2.60 Å, where Ge had 6 Al at 2.55 to 2.63 Å.", "These energies put the crystal 47 meV per atom above its competing phases of other formulas, so it is taken as level with them, which narrows the chemical potentials' range or fixes them.", "The remaining notes are on the crystal's structure and ground state.", "At its size, the gap in r²SCAN is typically 20 to 40% too narrow, by our tests, and can be under half the real one."]}, "run_times": {"this_property": ["Our DFT code, r²SCAN single point (22 atoms, 3×3×3 k-mesh): 7 s on 4 vCPUs (AMD EPYC).", "Our DFT code, HSE06 single point with band energies (22 atoms, 54 k-points, bands at 6 k-points): 5.0 min on 16 vCPUs (AMD EPYC).", "Our DFT code, r²SCAN single point with band energies (22 atoms, 54 k-points, bands at 4 k-points): 11 s on 4 vCPUs (AMD EPYC).", "Our DFT code, r²SCAN DFPT Γ-point phonons, permittivity and Born charges with their ground state (22 atoms, 54 k-points, 250-point k-mesh for the density and further k-points of its own for the field's response): 2.5 min on 16 vCPUs (AMD EPYC).", "pydefect, finite-size charge corrections, 12 runs: 2 to 3 s each on 4 vCPUs (AMD EPYC), summing to 29 s.", "Its runs, timed or not, include those on the perfect crystal, and any on an element, but not those behind its hull of competing phases."]}}